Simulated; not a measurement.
{"formula": "K2MgH4", "space_group": "I4/mmm", "property": "point defect", "of": {"defect": "Al on Mg's site"}, "method": {"name": "HSE06 supercell at one k-point, with the atoms held where r²SCAN left them after a search in PBEsol, and corrected for its size", "program": "VASP 6.6.1, with our DFT code for the band gap and the permittivities, and pydefect 0.10.1 for the correction"}, "notes": ["Charges from +1 to −1 were calculated, in a supercell of 63 atoms whose images lie 10.9 Å apart. There, at one mean-value k-point, away from Γ, VASP relaxed ten defect structures with PBEsol, and then, with r²SCAN, the best at each charge that the defect held. A relaxation stops, often at its first step in the second functional, once it is predicted to gain under 4 meV more in the first or 8 meV in the second, and that gain is counted. One that runs out of steps may have up to 50 meV left. The size correction (after Kumagai and Oba) uses a static permittivity of 6.4 to 7.6 by axis.", "Only the nearest neighbours are listed, so longer bonds may be left out.", "The remaining notes are on the crystal's structure and ground state.", "The gap in r²SCAN is typically 20 to 30% too narrow, by our tests."], "caution": "Some of these results are doubtful; see the notes after them.", "structure": {"cell": {"a": 4.009, "c": 13.529}, "sites": [["K", "4e", 0, 0, 0.3558], ["Mg", "2a", 0, 0, 0], ["H", "4c", 0, 0.5, 0], ["H", "4e", 0, 0, 0.1479]], "relaxed_in": "r²SCAN", "starting_structure": "a measured one, of the deuterated compound, from the Crystallography Open Database"}, "values": {"host_band_gap_eV": 4.51, "stable_charges": [1, 0], "transition_levels": [{"charges": "+1/0", "above_valence_band_eV": null, "below_conduction_band_eV": null}]}, "ground_state": {"method": "r²SCAN", "program": "our DFT code", "energy_above_hull_meV_per_atom": 0, "magnetic_order": "none"}, "notes_on_the_results": {"notes": ["VASP then ran HSE06 on three of the defect's structures and on the perfect cell, with the atoms held. Those are the states that were stable in r²SCAN or might become so, and the hybrid hasn't tested any other charge. The valence-band top is the perfect cell's highest level, moved by r²SCAN's step from its k-point to the true top, and the gap of 4.5 eV is HSE06's by our DFT code.", "A carrier is widely spread in the hybrid. In so small a cell its exchange with itself and the size correction then make its level too deep, so that isn't settled.", "A charge of −1 isn't counted, since its last carriers are probably the band's own, which only so small a cell holds near the defect.", "As the Fermi level rises through the gap, the defect's charge seems to go from +1 to 0, then −1. (+1/0) isn't settled, and came out 4.02 eV above the valence-band top and 0.49 eV below the conduction-band bottom. (0/−1) isn't settled, and came out 4.48 eV above the valence-band top and 0.03 eV below the conduction-band bottom.", "Counting from the valence-band top, the study from r²SCAN's energies, in the same gap, has (+1/0) at 4.14 eV.", "At a charge of +1, it has 6 H at 1.76 to 1.82 Å, where Mg had 6 H at 2.00 Å. At a charge of 0, with one unpaired electron and 33% of the atoms' spin on one Al and two K, it has 6 H at 1.78 to 1.86 Å, where Mg had 6 H at 2.00 Å. At a charge of −1, it has 6 H at 1.80 to 1.90 Å, where Mg had 6 H at 2.00 Å.", "At a charge of 0 and −1 a carrier has a wide orbital, which in so small a cell gains up to 0.13 eV too much by exchange with itself, so it may be bound that much less.", "At a charge of −1 the extra electrons spread widely from each of the search's usual starting structures that settled in PBEsol, whose conduction band lies too low. So four distorted starting structures were relaxed again at a k-point where that band lies 0.39 eV higher. The lowest structure that kept those electrons localised wasn't the best at that charge back at the usual k-point. A DX centre isn't ruled out.", "HSE06 often makes so wide a gap too narrow, by a few tenths of an eV or, in the widest, by over 2 eV, so levels may lie further from one edge or both than is given, and one just inside the true gap may be missed."], "on_the_method": {"known_error": "Twenty donors' levels were 0.13 eV from measured ones on average, but the eight deeper than 0.1 eV were 0.3 off and the worst 1.2."}}, "run_times": {"this_property": ["Our DFT code, r²SCAN single point (7 atoms, 100 k-points): 4 s on 4 vCPUs (AMD EPYC).", "Our DFT code, HSE06 single point with band energies (7 atoms, 75 k-points, bands at 5 k-points): 17 s on 16 vCPUs (AMD EPYC).", "Our DFT code, r²SCAN single point with band energies (7 atoms, 147 k-points, bands at 4 k-points): 4 s on 4 vCPUs (AMD EPYC).", "Our DFT code, r²SCAN DFPT Γ-point phonons, permittivity and Born charges with their ground state (7 atoms, 100 k-points, further k-points of its own for the field's response): 17 s on 4 vCPUs (AMD EPYC).", "pydefect, finite-size charge corrections, 13 runs: 2 to 3 s each on 4 vCPUs (AMD EPYC), summing to 31 s.", "Its runs, timed or not, include those on the perfect crystal, and the semilocal search for the defect's structures."]}}